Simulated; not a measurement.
{"formula": "Cs4Y3NpSe8", "space_group": "R-3m", "property": "Mössbauer parameters", "of": {"nucleus": "237Np"}, "method": {"name": "r²SCAN+rVV10", "program": "dft", "known_error": "In our tests its isomer shifts missed 6 measured ones by 6 mm/s on average, of a range of 92."}, "notes": ["The parameters are for atoms at rest. They are calculated with harder PAW data than usual. Velocities are for the γ ray of 59.54 keV. The coupling is eQVzz, for the ground level's tabulated quadrupole moment Q of +3886 mb (Stone, IAEA, INDC(NDS)-0833, 2021).", "The isomer shift is against NpAl₂, from the density at the nucleus by a straight line that is fitted to the measured shifts of 6 sites. So few sites, of which only one is in a metal, make the known error itself unsure. The one of Np(VI) was missed by 16 mm/s when it was left out of the fit. We haven't compared this nucleus's calculated couplings with measured ones.", "Spin–orbit coupling is left out, which can move the gradients at and beside Np. In our tests it moved some heavy elements' by next to nothing, and Bi's in Bi₂Se₃ by over half.", "The gradients are those of the magnetic state, whose order, uneven filling of the orbitals or slight distortion can give a site a gradient or an asymmetry that the structure's symmetry forbids.", "The remaining notes are on the crystal's structure and ground state.", "A partly filled 5f shell has several states in r²SCAN, and a calculation can end in one that is up to 0.1 eV per atom above the lowest, with another gap and another ranking of the magnetic orders.", "The ground state's moments on neptunium are the spins alone, without the orbital moments that spin–orbit coupling brings. The real moments on neptunium, and their order, may be quite different, or they may vanish.", "r²SCAN puts the filled 5f levels of neptunium too high and the empty ones too low, so the real gap may be much wider than r²SCAN's.", "With spin–orbit coupling a gap in r²SCAN+rVV10 is usually too narrow, so it needn't be nearer the real one than the gap without.", "r²SCAN+rVV10 can choose the wrong magnetic order, or give one to a crystal that really has none."], "caution": "The crystal's structure or ground state is in some doubt; see the notes after the results.", "values": {"sites": {"Np": {"isomer_shift_mm_per_s": 23, "quadrupole_coupling_mm_per_s": null}}}, "structure": {"cell": {"a": 8.494, "c": 24.954}, "sites": [["Cs", "3a", 0, 0, 0], ["Cs", "9e", 0.5, 0, 0], ["Y", "9d", 0.5, 0, 0.5], ["Np", "3b", 0, 0, 0.5], ["Se", "6c", 0, 0, 0.2288], ["Se", "18h", 0.1637, 0.8363, 0.1039]], "relaxed_in": "r²SCAN+rVV10", "starting_structure": "a calculated one from the Alexandria database"}, "ground_state": {"method": "r²SCAN+rVV10", "program": "dft", "energy_above_hull_meV_per_atom": 3, "magnetic_order": "ferromagnetic", "kind_of_order_is_decided_in_this_method": false}, "notes_on_the_results": {"notes": ["At Np the calculation gives a quadrupole coupling eQVzz of +25.23 mm/s, from Vzz = +12.9 along c and η = 0.03, with Vzz in 10²¹ V/m².", "No quadrupole coupling is given as a value, since the f shell may be partly filled, and this calculation can't be relied on for which of its orbitals are filled.", "No hyperfine field is given, since at Np it usually comes mostly from the 5f electrons' orbital moment, which needs spin–orbit coupling.", "The remaining notes are on the crystal's structure and ground state.", "The magnetic order is undecided, since the lowest states are too close to rank with confidence.", "The gap depends on the order: in r²SCAN+rVV10 and on the same k-points, another state, with opposed spins and no net moment, has a gap that is 0.09 eV wider."]}, "run_times": {"this_property": ["r²SCAN+rVV10 single point with electric field gradients (16 atoms, 84 k-points, spin-polarised, 800 eV cutoff): 7.4 min on 16 vCPUs (Intel Xeon)."]}}